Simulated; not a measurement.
{"formula": "FeCo", "space_group": "Pm-3m", "property": "Bader charges", "method": {"name": "r²SCAN, with Bader's analysis of the density", "program": "our DFT code", "known_error": "In our tests on over 100 crystals, our DFT code's and VASP's mean charges of an element differed by 0.01 e in the median, and by about 0.3 e at most, in perchlorates, where our DFT code's match a calculation with all the electrons."}, "notes": ["A Bader charge is not an oxidation state: in a salt it's usually smaller, and in an alloy it also counts how the atoms share the space.", "Our own script averages the atoms' charges, and gives any maximum of the density on a bond between two like atoms of a non-metal or metalloid to those atoms.", "Electrons between the atoms, as in an electride, count as an atom's unless the density has a maximum there.", "The remaining notes are on the crystal's structure and ground state.", "r²SCAN can give a metal moments that are too large, or that the real one lacks, and can choose the wrong order."], "structure": {"cell": {"a": 2.838}, "sites": [["Fe", "1a", 0, 0, 0], ["Co", "1b", 0.5, 0.5, 0.5]], "relaxed_in": "r²SCAN", "starting_structure": "a measured one from the Crystallography Open Database"}, "values": {"mean_charges_e": {"Fe": 0.27, "Co": -0.27}, "mean_basin_volumes_Å3": {"Fe": 10.9, "Co": 11.9}}, "ground_state": {"method": "r²SCAN", "program": "our DFT code", "energy_above_hull_meV_per_atom": 0, "magnetic_order": "ferromagnetic"}, "run_times": {"this_property": ["Our DFT code, r²SCAN single point with Bader charges (2 atoms, 9,826 k-points, spin-polarised): 16 s on 4 vCPUs (AMD EPYC)."]}}